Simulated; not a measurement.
{"formula": "NaSr3TaO6", "space_group": "R-3c", "property": "electric field gradients and quadrupole couplings", "method": {"name": "r²SCAN", "program": "dft", "known_error": "In our tests on 74 crystals, 83 quadrupole couplings of various elements lay typically 10% from the measured ones, and within 25% four times in five, though small ones can be far off."}, "notes": ["The gradients are for atoms at rest. Vzz is the tensor's principal value of largest size. A coupling is the size of eQVzz/h, for the isotope's tabulated quadrupole moment Q (Stone, IAEA, INDC(NDS)-0833, 2021).", "Spin–orbit coupling is left out, which can move the gradients at and beside Ta. In our tests it moved some heavy elements' by next to nothing, and Bi's in Bi₂Se₃ by over half.", "The remaining notes are on the crystal's structure and ground state.", "In a wide-gap oxide of Ti, V, Nb, Ta, Mo or W, the gap in r²SCAN is typically 0 to 15% below the measured edge of absorption, by our tests."], "caution": "Some of these results are doubtful; see the notes after them.", "values": {"sites": {"Na": {"Vzz_1e21_V_per_m2": -1.52, "asymmetry": 0.0, "Vzz_axis": "along c", "isotope": "23Na", "quadrupole_coupling_size_MHz": 3.83, "highest_NQR_line_MHz": 1.91}, "Sr": {"Vzz_1e21_V_per_m2": -5.55, "asymmetry": 0.01, "isotope": "87Sr", "quadrupole_coupling_size_MHz": 40.9, "highest_NQR_line_MHz": 6.82}, "Ta": {"Vzz_1e21_V_per_m2": 1.9, "asymmetry": 0.0, "isotope": "181Ta", "quadrupole_coupling_size_MHz": 145, "highest_NQR_line_MHz": 31.2}, "O": {"Vzz_1e21_V_per_m2": -0.6, "asymmetry": 0.87, "isotope": "17O", "quadrupole_coupling_size_MHz": 0.371, "highest_NQR_line_MHz": 0.1}}}, "structure": {"cell": {"a": 9.789, "c": 11.582}, "sites": [["Na", "6a", 0, 0, 0.25], ["Sr", "18e", 0.3509, 0, 0.25], ["Ta", "6b", 0, 0, 0], ["O", "36f", 0.0257, 0.1789, 0.4006]], "relaxed_in": "r²SCAN", "starting_structure": "a calculated one from the Materials Project"}, "ground_state": {"method": "r²SCAN", "program": "dft", "energy_above_hull_meV_per_atom": 0, "magnetic_order": "none"}, "notes_on_the_results": {"notes": ["Where the asymmetry is near 1, Vzz's sign and axis say little."]}, "run_times": {"this_property": ["r²SCAN single point with electric field gradients (22 atoms, 128 k-points): 17 s on 4 vCPUs (AMD EPYC)."]}}